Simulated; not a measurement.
{"conductor": "W (bcc)", "boundary": "Σ5 (310)[001] symmetric tilt boundary", "disorientation_deg": 36.9, "guest": "Ru", "series": ["The resistance that guests add to the Σ5 (310)[001] symmetric tilt boundary of W (bcc)", "The resistance that Ru adds to conductors' grain boundaries"], "method": "Landauer transmission at zero bias between two semi-infinite perfect crystals, from plane-wave PAW DFT in our DFT code, in r²SCAN, PBEsol, LAK (the meta-GGA of Lebeda, Aschebrock and Kümmel) and PBEsol+SOC (with spin–orbit coupling), all on one structure. The junction's potential comes from a slab of 49 atoms, with about 15 Å or more of each crystal, k-points that span 38 Å or more, a Gaussian smearing of 0.1 eV and no search for lower electronic states. Each crystal's potential comes from a bulk run of its own. The plane waves fade out smoothly around 450 eV in r²SCAN, 360 eV in PBEsol, 570 eV in LAK and 360 eV in PBEsol+SOC. The conductance per area, G, is averaged over the electrons' energies at 300 K, with the atoms at rest, and is summed over 2,564 inequivalent k-points in r²SCAN, which the program refined. With G₁ and G₂ the perfect crystals' ballistic conductances, the specific resistance is 1/G − (1/G₁ + 1/G₂)/2, a formula that takes the arriving electrons' directions to be randomised. 1 fΩ m² is 10⁻¹⁵ Ω m². Those sizes and methods are of the cell with 6.3 guests per nm². The clean boundary has the same cutoffs, in its own repeat.", "structure_found_by": "The clean boundary is flat, ordered and at 0 K. 2,115 trials on interatomic potentials, ranked by the learned potential PET-MAD, proposed its forms. r²SCAN relaxed the best in a periodic bicrystal, whose boundaries are about 13 Å apart, and this is the lowest that ended soundly, or the simplest that ties with it. It was then set between two perfect crystals at r²SCAN's lattice, which were held at the offset of that bicrystal's grains, and r²SCAN relaxed the 19 Å between them again, in a slab with about 7 Å or more of each. At 1.26 guests per nm², a learned potential proposed the guest's sites, r²SCAN relaxed 4 of them, and the lowest sound one was taken. Each denser cell starts from that site in a smaller repeat, with no new search, so it needn't be the lowest form at its coverage, and whether it would form wasn't calculated. Every cell was relaxed as a bicrystal with guests at one of its two boundaries, whose grains could part and slide, and then between perfect crystals as the clean one was. The guests are an ordered array, and not a random one. The dilute guest had no moment over 0.1 μB, so no cell has spin.", "tests": "On 15 ordered grain boundaries in 11 conductors, 25 Å of each crystal in the slab changed the resistance by at most 0.5%. Relaxing a region about 10 Å thicker around each of those boundaries changed its resistance by at most 2%. As a second code, SIESTA with TBtrans repeated 200 of our smaller ordered boundaries in PBEsol, on the same structures and by the same formula. Of those, 95 had a guest, and 183 were drawn at random. It gave no result on 2 more. Our DFT code's whole resistance differed from SIESTA's by a median 1.3%, and by at most 20%. In seven null tests, in which the guest was the host's own atom in a shaken supercell, the resistance came within 1.5% of the clean boundary's, and our margin for a real change is twice that. Without the refined run, what the guests add in the main method moved by a median 0.2% of the clean boundary's resistance, and by at most 3%, in 51 cells of 19 cases. A null test at copper's coherent twin was then 3.6% off, so without that run the margin is 7% at a boundary that reflects under a tenth.", "lab_check": "We found no usable measurement of what a known amount of an impurity adds to a boundary's resistance. On elemental metals' clean boundaries this method missed its lab check, as in earlier studies, since real polycrystals resisted up to several times as much.", "the_dilute_site": {"about": "In r²SCAN, PBEsol and RPBE, on r²SCAN's structures, scaled to each method's lattice, at a fixed length and at 0 K. A negative energy favours the boundary over the guest's lowest site in the bulk. In 20 tests, twice the area moved such an energy by about 0.04 eV on average (3 to 6% of the mean size), and by 0.2 eV at most. The lab check above isn't of these energies.", "sort": "in place of W", "distance_from_the_boundary's_plane_A": 1.29, "segregation_energy_eV": {"r²SCAN": -1.04, "PBEsol": -0.99, "RPBE": -0.96}}, "by_coverage": [{"guests_per_nm2": 1.26, "guests'_spacing_along_their_rows_and_between_those_A": [9.4, 8.5], "doubts": ["Some of these results are doubtful; see the notes after them."], "results": {"r²SCAN": {"specific_resistance_fOhm_m2": 1.13, "conductance_per_fOhm_m2": 0.4385, "perfect_crystal's_ballistic_conductance_per_fOhm_m2": 0.87, "percent_of_channels_reflected": 49.6, "program's_estimate_of_the_k_sum's_error_in_the_conductance_percent": 0.7}, "PBEsol": {"specific_resistance_fOhm_m2": 1.03, "conductance_per_fOhm_m2": 0.4808, "perfect_crystal's_ballistic_conductance_per_fOhm_m2": 0.951, "percent_of_channels_reflected": 49.5, "program's_estimate_of_the_k_sum's_error_in_the_conductance_percent": 0.7}, "LAK": {"specific_resistance_fOhm_m2": 1.3, "conductance_per_fOhm_m2": 0.3838, "perfect_crystal's_ballistic_conductance_per_fOhm_m2": 0.765, "percent_of_channels_reflected": 49.9, "program's_estimate_of_the_k_sum's_error_in_the_conductance_percent": 0.7}, "PBEsol+SOC": {"specific_resistance_fOhm_m2": 1.27, "conductance_per_fOhm_m2": 0.3991, "perfect_crystal's_ballistic_conductance_per_fOhm_m2": 0.806, "percent_of_channels_reflected": 50.5, "program's_estimate_of_the_k_sum's_error_in_the_conductance_percent": 0.8}}, "clean_boundary's_specific_resistance_fOhm_m2": {"r²SCAN": 1.13, "PBEsol": 1.03, "LAK": 1.28, "PBEsol+SOC": 1.24}, "added_resistance_fOhm_m2": {"r²SCAN": 0.0, "PBEsol": 0.0, "LAK": 0.01, "PBEsol+SOC": 0.02}, "added_as_percent_of_the_clean": {"r²SCAN": 0, "PBEsol": 0, "LAK": 1, "PBEsol+SOC": 2}, "agreement": "The change is within our margin of 3% in every method.", "in_r²SCAN": {"guest's_neighbours_within_1.25_times_its_shortest_bonds_A": {"W": [2.52, 2.64, 2.64, 2.65, 2.72, 2.75, 3.05, 3.09, 3.09, 3.1, 3.2]}, "widening_over_the_clean_boundary_A": -0.02, "grains'_slide_from_the_start_A": 0.03, "largest_change_in_a_distance_under_3.5_A_from_the_start_A": 0.01, "guest's_Bader_charge_e": -0.76}, "notes_on_the_results": {"doubts": ["In r²SCAN and PBEsol and LAK and PBEsol+SOC this cell or the clean one lacks the second, refined self-consistent run, so their difference is less sure."]}}, {"guests_per_nm2": 3.15, "guests'_spacing_along_their_rows_and_between_those_A": [5.3, 6.0], "doubts": ["Some of these results are doubtful; see the notes after them."], "results": {"r²SCAN": {"specific_resistance_fOhm_m2": 1.16, "conductance_per_fOhm_m2": 0.4324, "perfect_crystal's_ballistic_conductance_per_fOhm_m2": 0.87, "percent_of_channels_reflected": 50.3, "program's_estimate_of_the_k_sum's_error_in_the_conductance_percent": 0.8}, "PBEsol": {"specific_resistance_fOhm_m2": 1.06, "conductance_per_fOhm_m2": 0.4731, "perfect_crystal's_ballistic_conductance_per_fOhm_m2": 0.951, "percent_of_channels_reflected": 50.3, "program's_estimate_of_the_k_sum's_error_in_the_conductance_percent": 0.7}, "LAK": {"specific_resistance_fOhm_m2": 1.38, "conductance_per_fOhm_m2": 0.3723, "perfect_crystal's_ballistic_conductance_per_fOhm_m2": 0.766, "percent_of_channels_reflected": 51.4, "program's_estimate_of_the_k_sum's_error_in_the_conductance_percent": 0.7}, "PBEsol+SOC": {"specific_resistance_fOhm_m2": 1.27, "conductance_per_fOhm_m2": 0.399, "perfect_crystal's_ballistic_conductance_per_fOhm_m2": 0.806, "percent_of_channels_reflected": 50.5, "program's_estimate_of_the_k_sum's_error_in_the_conductance_percent": 0.8}}, "clean_boundary's_specific_resistance_fOhm_m2": {"r²SCAN": 1.13, "PBEsol": 1.03, "LAK": 1.28, "PBEsol+SOC": 1.24}, "added_resistance_fOhm_m2": {"r²SCAN": 0.03, "PBEsol": 0.03, "LAK": 0.1, "PBEsol+SOC": 0.03}, "added_as_percent_of_the_clean": {"r²SCAN": 3, "PBEsol": 3, "LAK": 7, "PBEsol+SOC": 2}, "agreement": "The change is within our margin of 3% in some of the methods.", "in_r²SCAN": {"guest's_neighbours_within_1.25_times_its_shortest_bonds_A": {"W": [2.5, 2.63, 2.63, 2.66, 2.73, 2.77, 3.02, 3.05, 3.1, 3.11, 3.2]}, "widening_over_the_clean_boundary_A": -0.06, "grains'_slide_from_the_start_A": 0.2, "largest_change_in_a_distance_under_3.5_A_from_the_start_A": 0.11, "guest's_Bader_charge_e": -0.76}, "notes_on_the_results": {"doubts": ["In r²SCAN and PBEsol and LAK and PBEsol+SOC this cell or the clean one lacks the second, refined self-consistent run, so their difference is less sure."]}}, {"guests_per_nm2": 6.3, "guests'_spacing_along_their_rows_and_between_those_A": [3.2, 5.0], "doubts": ["Some of these results are doubtful; see the notes after them."], "results": {"r²SCAN": {"specific_resistance_fOhm_m2": 1.21, "conductance_per_fOhm_m2": 0.4246, "perfect_crystal's_ballistic_conductance_per_fOhm_m2": 0.871, "percent_of_channels_reflected": 51.2, "program's_estimate_of_the_k_sum's_error_in_the_conductance_percent": 0.5}, "PBEsol": {"specific_resistance_fOhm_m2": 1.1, "conductance_per_fOhm_m2": 0.4642, "perfect_crystal's_ballistic_conductance_per_fOhm_m2": 0.951, "percent_of_channels_reflected": 51.2, "program's_estimate_of_the_k_sum's_error_in_the_conductance_percent": 0.6}, "LAK": {"specific_resistance_fOhm_m2": 1.5, "conductance_per_fOhm_m2": 0.3567, "perfect_crystal's_ballistic_conductance_per_fOhm_m2": 0.766, "percent_of_channels_reflected": 53.4, "program's_estimate_of_the_k_sum's_error_in_the_conductance_percent": 0.5}, "PBEsol+SOC": {"specific_resistance_fOhm_m2": 1.32, "conductance_per_fOhm_m2": 0.3901, "perfect_crystal's_ballistic_conductance_per_fOhm_m2": 0.807, "percent_of_channels_reflected": 51.7, "program's_estimate_of_the_k_sum's_error_in_the_conductance_percent": 0.7}}, "clean_boundary's_specific_resistance_fOhm_m2": {"r²SCAN": 1.13, "PBEsol": 1.03, "LAK": 1.28, "PBEsol+SOC": 1.24}, "added_resistance_fOhm_m2": {"r²SCAN": 0.07, "PBEsol": 0.07, "LAK": 0.21, "PBEsol+SOC": 0.08}, "added_as_percent_of_the_clean": {"r²SCAN": 6, "PBEsol": 7, "LAK": 17, "PBEsol+SOC": 7}, "agreement": "All 4 methods with a value have it raise the resistance, by 6% to 17%.", "in_r²SCAN": {"guest's_neighbours_within_1.25_times_its_shortest_bonds_A": {"W": [2.48, 2.62, 2.62, 2.68, 2.68, 2.95, 2.96, 2.99, 3.1, 3.18], "Ru": [3.17, 3.17]}, "widening_over_the_clean_boundary_A": -0.11, "grains'_slide_from_the_start_A": 0.59, "largest_change_in_a_distance_under_3.5_A_from_the_start_A": 0.21, "guest's_Bader_charge_e": -0.71}, "notes_on_the_results": {"doubts": ["From its start at the searched site the grains slid by 0.6 Å, and neighbours' distances changed by up to 0.2 Å. So the boundary has changed its form, and the added resistance includes that.", "The methods differ by more than twofold on what the guest adds, so its size is unsettled.", "In r²SCAN and PBEsol and LAK and PBEsol+SOC this cell or the clean one lacks the second, refined self-consistent run, so their difference is less sure."]}}], "the_boundary": {"about": "In r²SCAN, for the clean boundary in the periodic bicrystal. A bond joins atoms within 3.83 Å. An atom is disturbed if its neighbours lie, as a root mean square, over a tenth of the shortest bond from their places in either grain.", "lattice_constants_A": [3.169, 3.169, 3.169], "energy_J_m2": 2.387, "excess_volume_A3_per_A2": 0.31, "repeat's_area_A2": 15.9, "the_boundary's_plane_is": "no mirror or glide plane", "disturbed_atoms_per_nm2": 31.5, "net_bonds_missing_per_nm2": 12.6, "shortest_distances_A": {"bicrystal": {"W–W": 2.57}, "bulk": {"W–W": 2.74}}}, "structure_at_6.3_guests_per_nm2": {"guest's_place_among_the_atoms_between_counted_from_0": 8, "repeat_in_the_plane_A": [[3.169, 0.0, 0.0], [1.5845, 5.0106, 0.0]], "lower_crystal": {"fills_the_heights_below_A": 3.666, "vectors_A": [[3.169, 0.0, 0.0], [-1.5845, 5.0106, 0.0], [-1.5845, 2.0042, 1.0021]], "atoms_A": [["W", 3.469, 3.504, 7.173]]}, "atoms_between_A": [["W", 3.469, 2.501, 4.164], ["W", 1.885, 4.503, 5.168], ["W", 1.885, 1.495, 6.171], ["W", 3.468, 3.499, 7.175], ["W", 0.299, 0.495, 8.174], ["W", 1.884, 2.487, 9.169], ["W", 3.469, 4.509, 10.171], ["W", 3.466, 1.478, 11.205], ["Ru", 1.884, 3.491, 11.985], ["W", 1.873, 0.597, 13.309], ["W", 1.863, 3.517, 14.465], ["W", 3.449, 1.529, 15.385], ["W", 3.448, 4.532, 16.408], ["W", 1.864, 2.513, 17.424], ["W", 0.279, 0.518, 18.401], ["W", 3.448, 3.526, 19.41], ["W", 1.863, 1.52, 20.416], ["W", 1.863, 4.529, 21.412], ["W", 3.447, 2.525, 22.418]], "upper_crystal": {"fills_the_heights_above_A": 22.918, "vectors_A": [[-3.169, 0.0, 0.0], [1.5845, -5.0106, 0.0], [1.5845, -2.0042, 1.0021]], "atoms_A": [["W", 3.447, 3.528, 19.411]]}}, "run_times": ["r²SCAN relaxation between two leads, in our DFT code, 2 runs (33 atoms): 33 to 75 s each on 16 vCPUs (AMD EPYC, AMD EPYC 9755).", "r²SCAN relaxation of a bicrystal and its third vector, in our DFT code (130 atoms): 185 s on 32 vCPUs (AMD EPYC).", "r²SCAN relaxation of a bicrystal and its third vector, in our DFT code (130 atoms): 16 s on one H100.", "r²SCAN relaxation between two leads, in our DFT code, 2 runs (66 to 165 atoms): 75 to 366 s each on 32 vCPUs (AMD EPYC).", "r²SCAN transmission in our DFT code, 2 runs (98 to 245 atoms): 1,196 to 5,869 s each on 32 vCPUs (AMD EPYC).", "PBEsol transmission in our DFT code, 2 runs (98 to 245 atoms): 894 to 6,864 s each on 32 vCPUs (AMD EPYC, Intel Xeon).", "LAK transmission in our DFT code, in which at least one calculation stopped for want of memory (245 atoms): 1,042 s on 32 vCPUs (Intel Xeon).", "LAK transmission in our DFT code (245 atoms): 581 s on one H100.", "PBEsol+SOC transmission in our DFT code, 2 runs (98 to 245 atoms): 449 to 1,848 s each on one H100.", "r²SCAN transmission in our DFT code, 2 runs (49 atoms): 1,039 to 2,019 s each on 16 vCPUs (AMD EPYC, Intel Xeon).", "PBEsol transmission in our DFT code, 2 runs (49 atoms): 813 to 968 s each on 16 vCPUs (AMD EPYC).", "LAK transmission in our DFT code, 2 runs (49 atoms): 1,405 to 2,109 s each on 16 vCPUs (AMD EPYC, AMD EPYC 9755).", "PBEsol+SOC transmission in our DFT code, 2 runs (49 atoms): 2,095 to 4,131 s each on 32 vCPUs (AMD EPYC).", "r²SCAN relaxation of a bicrystal and its third vector, in our DFT code, 4 runs (26 to 52 atoms): 27 to 125 s each on 16 vCPUs (AMD EPYC 9755, Intel Xeon 6975P-C).", "LAK transmission in our DFT code (98 atoms): 1,769 s on 32 vCPUs (AMD EPYC)."]}